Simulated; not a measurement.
{"formula": "Cs2K2Au2O", "space_group": "C2/m", "property": "electric field gradients and quadrupole couplings", "method": {"name": "r²SCAN", "program": "dft", "known_error": "These runs use's own PAW data, which differ from the ground state's."}, "notes": ["The gradients are for atoms at rest. Vzz is the tensor's principal value of largest size. A coupling is the size of eQVzz/h, for the isotope's tabulated quadrupole moment Q (Stone, IAEA, INDC(NDS)-0833, 2021).", "Spin–orbit coupling is left out, which can move the gradients at and beside Au. In our tests it moved some heavy elements' by next to nothing, and Bi's in Bi₂Se₃ by over half.", "The remaining notes are on the crystal's structure and ground state.", "In an intermetallic compound, boride, carbide or silicide of a transition metal, the gap in r²SCAN can be too wide as well as too narrow."], "caution": "Some of these results are doubtful; see the notes after them.", "values": {"sites": {"Cs": {"Vzz_1e21_V_per_m2": -13.0, "asymmetry": 0.97, "isotope": "133Cs", "quadrupole_coupling_size_MHz": 1.07, "highest_NQR_line_MHz": 0.207}, "K": {"Vzz_1e21_V_per_m2": -5.39, "asymmetry": 0.04, "isotope": "39K", "quadrupole_coupling_size_MHz": 7.86, "highest_NQR_line_MHz": 3.93}, "Au": {"Vzz_1e21_V_per_m2": 1.25, "asymmetry": 0.97, "isotope": "197Au", "quadrupole_coupling_size_MHz": 16.5, "highest_NQR_line_MHz": 9.45}, "O": {"Vzz_1e21_V_per_m2": -0.157, "asymmetry": 0.12, "isotope": "17O", "quadrupole_coupling_size_MHz": 0.097, "highest_NQR_line_MHz": 0.029}}}, "structure": {"cell": {"a": 16.402, "b": 4.462, "c": 7.611, "beta": 117.46}, "sites": [["Cs", "4i", 0.496, 0, 0.7451], ["K", "4i", 0.1742, 0, 0.1622], ["Au", "4i", 0.1628, 0, 0.6684], ["O", "2a", 0, 0, 0]], "relaxed_in": "r²SCAN", "starting_structure": "a calculated one from the Alexandria database"}, "ground_state": {"method": "r²SCAN", "program": "dft", "energy_above_hull_meV_per_atom": 65, "magnetic_order": "none"}, "notes_on_the_results": {"notes": ["By Löwdin's projections in the DFT code, Au's d orbitals hold 9.90 electrons, and dxy + dx²−y² − (dxz + dyz)/2 − dz² is 0.00, with z along the axis of Vzz. These counts move charge from anions to cations, so they compare only between sites with like neighbours, and to about 0.03 electron. A positive imbalance makes Vzz more positive, but uneven p orbitals, which aren't counted, often outweigh it.", "The gradient at Au is less sure than the known error says. Those of linear gold(I) were 11 to 38% too small, and those of square-planar gold(III) up to 1.9 mm/s off, most of all where the measured one is near zero.", "Where the asymmetry is near 1, Vzz's sign and axis say little."]}, "run_times": {"this_property": ["r²SCAN single point with electric field gradients (7 atoms, 160 k-points): 30 s on 4 vCPUs (Intel Xeon).", "r²SCAN single point (7 atoms, 160 k-points): 22 s on 4 vCPUs (Intel Xeon).", "Together these used 3.5 vCPU-minutes."]}}